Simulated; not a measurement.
{"material": "amorphous Al₅₆Zr₂₆Hf₁₈ oxide", "nominal_atomic_percent": {"Al": 20.59, "Hf": 6.62, "O": 63.24, "Zr": 9.56}, "how_its_cells_were_made": "The learned potential PET-MAD-S 1.6 cooled 6 melts of about 99 atoms (starting temperature 3700 to 4300 K) at 82 to 94 K/ps, with its pressure corrected to DFT's, to 45% of their starting temperature, and then to 300 K in a few ps. VASP, in r²SCAN+rVV10 without spin, then relaxed each glass's atoms and volume at 0 K. Springs kept the hot anions from pairing. So fast a quench leaves more disorder than a real glass has, and the composition may really crystallise or unmix.", "cell": "Number 2 of 6. One cell's values scatter about the glass's.", "atoms_in_the_cell": {"Al": 20, "Hf": 6, "O": 62, "Zr": 10}, "structure": {"method": "A learned potential's quench, last relaxed in r²SCAN+rVV10 by our DFT code.", "cubic_cell_side_angstrom": 10.358, "positions_angstrom": {"Al": [[2.25, 9.65, 8.24], [4.04, 9.33, 3.59], [5.35, 2.11, 8.78], [6.92, 4.89, 0.42], [7.96, 0.95, 7.49], [3.99, 6.89, 5.9], [7.55, 5.44, 3.15], [9.47, 10.26, 10.08], [10.06, 7.74, 8.62], [0.47, 2.16, 7.88], [8.59, 3.0, 9.3], [8.47, 3.5, 6.01], [3.32, 3.92, 4.39], [6.05, 7.98, 4.54], [8.7, 9.99, 4.23], [0.54, 1.9, 4.63], [10.13, 10.02, 6.66], [1.46, 8.11, 4.88], [7.98, 5.78, 8.22], [4.18, 8.7, 0.33]], "Hf": [[5.91, 1.98, 4.09], [6.72, 10.19, 1.69], [4.08, 2.98, 1.48], [3.23, 1.08, 5.99], [2.17, 1.44, 10.23], [8.6, 6.99, 5.51]], "O": [[7.14, 2.03, 8.73], [2.28, 7.28, 6.16], [7.43, 3.69, 3.22], [8.67, 7.28, 7.6], [5.22, 4.44, 0.69], [0.67, 6.32, 8.69], [7.1, 9.83, 7.82], [6.85, 2.79, 5.76], [8.72, 0.47, 5.9], [2.72, 1.22, 1.85], [3.79, 5.74, 7.44], [7.65, 8.69, 4.96], [5.71, 9.58, 0.15], [9.11, 2.69, 7.44], [4.66, 3.33, 3.37], [4.23, 2.87, 5.79], [1.97, 1.11, 8.25], [2.93, 9.69, 9.83], [5.67, 1.53, 2.03], [9.52, 0.43, 8.35], [1.33, 3.76, 7.97], [0.38, 5.76, 1.36], [10.35, 3.37, 2.39], [9.16, 6.16, 3.55], [3.3, 9.56, 6.87], [7.63, 0.95, 3.49], [9.77, 3.27, 4.86], [4.4, 5.3, 5.1], [8.64, 8.99, 2.56], [4.26, 1.85, 10.12], [5.82, 9.09, 3.1], [4.59, 0.46, 4.59], [6.82, 6.36, 4.42], [10.22, 0.68, 3.51], [1.87, 4.5, 5.24], [7.65, 5.06, 6.61], [0.61, 0.28, 0.53], [7.88, 3.4, 0.57], [8.35, 0.75, 0.78], [3.31, 9.0, 1.99], [0.7, 8.94, 7.82], [2.28, 3.35, 0.42], [7.62, 6.08, 1.51], [5.53, 7.78, 6.39], [10.15, 8.71, 5.31], [2.26, 2.18, 4.42], [2.25, 9.59, 4.27], [4.31, 6.99, 0.97], [0.93, 8.23, 1.61], [4.48, 7.82, 9.01], [2.62, 4.75, 2.77], [0.83, 1.1, 6.23], [9.02, 4.76, 9.17], [6.61, 5.84, 9.28], [4.23, 7.76, 4.34], [9.32, 8.43, 10.08], [5.08, 3.82, 8.39], [10.33, 2.54, 9.69], [4.82, 1.01, 7.52], [10.25, 5.85, 5.83], [2.53, 5.73, 10.23], [1.4, 6.87, 3.66]], "Zr": [[0.78, 4.59, 10.03], [5.29, 9.26, 7.81], [1.56, 5.5, 6.97], [5.42, 4.33, 6.51], [0.56, 4.94, 3.72], [4.41, 5.83, 9.48], [9.42, 7.42, 1.63], [2.46, 6.64, 1.8], [8.69, 2.4, 2.21], [1.46, 10.09, 2.33]]}}, "density": {"method": "The volume that VASP's r²SCAN+rVV10 gave after the learned potential's quench.", "known_error": "It was 4% from the measured density (root mean square) in 45 oxide glasses and dense films.", "g_per_cm3": 5.25}, "thermal_conductivity": {"method": "Calculated by the harmonic theory of Allen and Feldman, in r²SCAN+rVV10 without spin, by our plane-wave PAW DFT code. That relaxed the cell's atoms again at its volume, to 0.003 eV/Å, and found its force constants by perturbation theory, at 500 eV and Γ. They were interpolated to 4×4×4 wavevectors, with the long-ranged forces of the Born charges. A mode's diffusivity sums its couplings to the others by the heat flux, and we gave that sum's delta function a Gaussian's standard deviation of 1.4 meV, which is four spacings of the lower half of the modes. The modes have Bose–Einstein statistics, and the structure is frozen at every temperature. Anharmonicity, the long free paths of sound waves, any electrons' heat and a film's interfaces are left out.", "known_error": "It usually reads low, and it failed its check on films. For about 55 bulk oxide glasses at room temperature, it gave a median 0.8 of the measured value, and 0.65 to 1.1 for eight in ten. About a quarter of those were measured as diffusivities, which we multiplied by our own heat capacities. For 19 oxide and nitride films the median was 0.8 too, but that range was 0.5 to 1.6, and it predicted the changes between one laboratory's films no better than assuming none. In–Zn and In–Ga–Zn oxides read 0.45 to 0.75, and no oxide of Hf or Zr could be checked. Other temperatures are nearly unchecked, and the cold values can be much lower still, as Si₃N₄'s was at 100 K.", "at_300_k_w_per_m_k": 1.01, "along_x_y_and_z_at_300_k_w_per_m_k": [1.02, 1.02, 0.986], "by_temperature_w_per_m_k": {"100 K": 0.398, "150 K": 0.614, "200 K": 0.785, "250 K": 0.913, "300 K": 1.01, "400 K": 1.13, "500 K": 1.2, "600 K": 1.24}}, "dielectric_response": {"method": "Perturbation theory in r²SCAN+rVV10 by our DFT code, on a shifted 2×2×2 mesh, with the ions' part from the harmonic modes at Γ. One soft mode can dominate that part in a cell.", "known_error": "These weren't themselves checked against measurements. In 356 oxide cells both constants were a median 2% above those of a method in VASP, whose static constant erred by about 25% against measured oxides. That one was 1.6 to 1.8 times too high for five of nine films with much La or Zr, and only 0.4 to 0.6 of the four highest measured constants, those of Nb₂O₅, SrTa₂O₆, LaLuO₃ and a bismuth borate.", "electronic_dielectric_constant": 3.75, "static_dielectric_constant": 14.9, "mean_born_charges_e": {"Al": 2.94, "Hf": 4.78, "O": -2.19, "Zr": 4.84}}, "run_times": ["r²SCAN+rVV10 relaxation, perturbation theory with a field and Allen–Feldman sums in our DFT code (98 atoms): 435 s on 16 vCPUs (AMD EPYC)."]}